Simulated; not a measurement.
{"formula": "CaH2", "space_group": "Pnma", "property": "relaxed structure and ground state", "method": {"name": "r²SCAN", "program": "dft", "in_general": "The crystal is relaxed with density functional theory in a plane-wave PAW code, using r²SCAN, a meta-GGA functional, with spin. DFT starts from a learned potential's guess (PET-MAD or PET-OMat) where that lies near the starting structure, and from the starting structure too where the guess goes far. A few collinear magnetic orders are tried wherever a moment survives, and the relaxation keeps the starting symmetry unless such an order lowers it. All this is at 0 K, for perfectly ordered crystals, without zero-point energy, spin–orbit coupling, a Hubbard U or long-range dispersion forces."}, "values": {"volume_Å3_per_atom": 11.79, "density_g_per_cm3": 1.98, "formation_energy_eV_per_atom": -0.673, "cohesive_energy_eV_per_atom": 2.92, "band_gap_eV": 3.51, "least_direct_gap_eV": 4.22, "magnetic_order": "none"}, "structure": {"cell": {"a": 5.888, "b": 3.555, "c": 6.759}, "sites": [["Ca", "4c", 0.2392, 0.25, 0.1111], ["H", "4c", 0.3557, 0.25, 0.4278], ["H", "4c", 0.4737, 0.25, 0.8238]], "relaxed_in": "r²SCAN", "starting_structure": "a measured one from the Crystallography Open Database", "before_relaxation": {"space_group": "Pnma", "cell": {"a": 5.97, "b": 3.602, "c": 6.834}, "sites": [["Ca", "4c", 0.2396, 0.25, 0.1099], ["H", "4c", 0.362, 0.25, 0.428], ["H", "4c", 0.471, 0.25, 0.828]]}}, "measured": ["Measured at 150 K: a = 5.970 Å, b = 3.602 Å and c = 6.834 Å (Lang et al., Journal of the American Chemical Society, 2010; COD 4103660). The relaxed volume is 3.7% smaller. In the measured cell, the relaxed fractional coordinates put every atom within 0.04 Å of its measured place."], "notes_on_the_results": {"notes": ["Relaxed CaH₂: space group Pnma, 12 atoms in the primitive cell, 11.79 Å³ per atom, 1.98 g/cm³", "Neighbours: Ca has 9 H at 2.24 to 2.61 Å. H1 has 4 Ca (2 at 2.24, 1 at 2.25 and 1 at 2.27 Å). H2 has 5 Ca (1 at 2.38, 2 at 2.49 and 2 at 2.61 Å). The shortest Ca–Ca distance is 3.49 Å.", "Formation energy: −0.673 eV per atom, from fcc Ca (space group Fm-3m) and H₂ molecules.", "Cohesive energy: 2.92 eV per atom, from free atoms. The elements' own are Ca 2.08, H 2.34.", "Magnetism: no moments survive from a start with parallel spins.", "Band gap (r²SCAN): 3.51 eV, indirect, from a point near k = (0.33, 0, 0) to a point near k = (0.43, 0.38, 0). The least direct gap is 4.22 eV, at a point near k = (0.22, 0, 0.33). Here k is in the reciprocal axes of the conventional cell."]}, "run_times": {"this_calculation": ["r²SCAN single point, 2 runs (12 atoms): 7 s (60 k-points, spin-polarised) and 9 s (280 k-points) on 4 vCPUs (AMD EPYC).", "r²SCAN relaxation (12 atoms, 60 k-points, 5 steps): 10 s on 4 vCPUs (AMD EPYC).", "r²SCAN single point with band energies, 3 runs (12 atoms, 60 k-points): from 5 s (bands at 27 k-points) to 10 s (bands at 100 k-points) on 4 vCPUs (AMD EPYC), summing to 21 s.", "Together these used 3.1 vCPU-minutes."]}}